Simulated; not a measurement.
{"formula": "MnAmTeO6", "space_group": "C2/c", "property": "relaxed structure and formation energy", "method": {"name": "r²SCAN+U (U = 1.7 eV on Mn)", "program": "dft", "known_error": "On oxides and halides with a U in our tests, it missed measured formation enthalpies by 0.03 eV per atom and volumes by 1% on average."}, "notes": ["DFT took every step of the relaxation. No distortion of lower symmetry was looked for, except any that an order of spins or orbitals brings, so the crystal may be unstable against one.", "The values with spin–orbit coupling rest on a further run, with no atom moved and the spins started along c. All the others leave it out. With Pa to Cm we haven't tested the coupling's effect on the formation energy against measurement, and it can differ much between functionals and between programs.", "The hull is built from a list of measured and predicted phases of these elements, in the same method. Most of those were relaxed by a learned potential and then loosely by DFT, which in a few left the potential's cell as it was.", "The energies of the metals with a U, and of O₂, F₂ and Cl₂, each have a shift that is fitted to measured formation enthalpies.", "The density takes Am's mass number as 243.", "A label such as O1 counts that element's sites, in the structure's order.", "Nearly all the compounds of Am from which the hull is built are copies of like elements' compounds, so a missing competing phase is likelier than usual.", "A partly filled 5f shell has several states in r²SCAN, and a calculation can end in one that is up to 0.1 eV per atom above the lowest, with another gap and another ranking of the magnetic orders. In our tests against measurement, r²SCAN bound trivalent americium too weakly, by about 0.8 eV for each Am atom, and tetravalent by 0.4. So it can make americium divalent where it really isn't.", "The moments on americium are the spins alone, without the orbital moment. In trivalent americium, the usual kind, the orbital moment cancels the spin, so americium may really have no moment.", "Americium has no stable isotope, so this crystal is radioactive.", "Its two gaps alone don't show whether spin–orbit coupling has inverted the bands.", "With spin–orbit coupling a gap in r²SCAN+U is usually too narrow, unless the bands are inverted, so it needn't be nearer the real one than the gap without.", "r²SCAN+U can choose the wrong magnetic order, or give one to a crystal that really has none.", "With a U, an order of the d orbitals can distort a crystal far more than it really does."], "caution": "Some of these results are doubtful; see the notes after them.", "values": {"formation_energy_eV_per_atom": -2.101, "energy_above_hull_meV_per_atom": 0, "band_gap_eV": 0.51, "gap_is_direct": false, "least_direct_gap_eV": 0.58, "density_g_per_cm3": 7.31, "volume_Å3_per_atom": 13.16, "magnetic_order": "ferromagnetic", "kind_of_order_is_decided_in_this_method": true, "net_moment_μB_per_formula_unit": 10.0, "formation_energy_with_spin_orbit_eV_per_atom": -2.105, "band_gap_with_spin_orbit_eV": 0.27, "dimensions_of_bonding": 3, "is_polar": false, "nearest_neighbours_Å": {"Te–O": 1.91, "Mn–O": 1.94, "Am–O": 2.3}, "neighbours": {"Mn": "6 O (2 at 1.94, 2 at 1.96 and 2 at 2.19 Å) [MnO₆ octahedron, uneven bonds, angles 78 to 96°]", "Am": "6 O (2 at 2.30 and 4 at 2.44 Å) [AmO₆ octahedron, angles 86 to 94°]", "Te": "6 O (2 at 1.91, 2 at 1.94 and 2 at 1.95 Å) [TeO₆ octahedron, angles 81 to 96°]", "O1": "1 Te at 1.94 Å, 1 Mn at 1.94 Å (Te–O–Mn 99°) and 1 Am at 2.44 Å", "O2": "1 Te at 1.91 Å, 1 Mn at 2.19 Å and 1 Am at 2.30 Å", "O3": "1 Te at 1.95 Å, 1 Mn at 1.96 Å (Te–O–Mn 102°) and 1 Am at 2.44 Å"}, "shortest_distances_of_other_pairs_Å": {"Mn–Am": 3.87}, "lowest_mixture_of_other_formulas": [{"formula": "Mn2TeO6", "space_group": "P312", "share_of_atoms": 0.5, "formation_energy_eV_per_atom": -1.665, "structure_is_from": "our own calculations"}, {"formula": "AmO2", "space_group": "Fm-3m", "share_of_atoms": 0.333, "formation_energy_eV_per_atom": -3.191}, {"formula": "TeO2", "space_group": "P2_12_12_1", "share_of_atoms": 0.167, "formation_energy_eV_per_atom": -1.158, "structure_is_from": "our own calculations"}], "energy_above_that_mixture_meV_per_atom": -12}, "structure": {"cell": {"a": 5.333, "b": 8.778, "c": 10.124, "beta": 91.07}, "sites": [["Mn", "4e", 0, 0.3341, 0.25], ["Am", "4a", 0, 0, 0], ["Te", "4e", 0, 0.6701, 0.25], ["O", "8f", 0.1291, 0.4978, 0.856], ["O", "8f", 0.1579, 0.1849, 0.8643], ["O", "8f", 0.1926, 0.1811, 0.35]], "relaxed_in": "r²SCAN+U (U = 1.7 eV on Mn)", "before_relaxation": {"source": "a guess, made by putting other elements into another crystal's structure, with its cell estimated from like compounds, by learned potentials and a fit to DFT's volumes", "left_out_as_compressed": true, "compared_with": "the relaxed cell, which is over 3% larger"}}, "notes_on_the_results": {"notes": ["The crystal's relaxation began in space group P-31c with 18 atoms in the primitive cell, and didn't keep that symmetry.", "Through its 6 O, Mn shares edges with 3 Te, and corners with 6 Am. Through its 6 O, Am shares corners with 6 Mn and 6 Te. Through its 6 O, Te shares edges with 3 Mn, and corners with 6 Am.", "The formation energy is relative to Mn's fitted energy, distorted double hcp Am (antiferromagnetic in r²SCAN, unlike the real metal), trigonal Te and O₂'s fitted energy.", "The TeO₂ in the mixture lies 2 meV per atom below its usual form, which is in space group P4_32_12 (COD 1530871).", "No other structure of this formula was found to lie lower.", "Occupations of the d shells' natural orbitals, out of 1 for each spin, with U = 1.7 eV on Mn: Mn, majority 1.00, 0.99 × 2, 0.98, 0.49 and minority 0.24, 0.15, 0.07, 0.06, 0.05.", "The electrons with a U may settle in several states, and this is the lowest that a search found in this cell. The orbitals with a U have less symmetry than the starting structure, and the atoms were free to follow.", "The band gap is indirect, from Γ to a point near k = (0.29, 0, −0.32). Both edges of the gap belong to the majority spin. The least direct gap within one spin lies at Γ. r²SCAN puts the filled 5f levels of americium too high and the empty ones too low, so the real gap may be much wider than r²SCAN's, as it was by 1.5 to 2 eV in our tests of three dioxides. Here k is in the reciprocal axes of the conventional cell."]}, "run_times": {"relaxation_and_ground_state": ["r²SCAN+U single point, 10 runs (18 atoms, spin-polarised): from 33 s (24 k-points, light settings) to 4.4 min (48 k-points) on 4 vCPUs (Intel Xeon), summing to 21 min.", "r²SCAN+U single point, 17 runs (spin-polarised): from 19 s (18 atoms, 108 k-points, light settings) to 1.7 min (36 atoms, 54 k-points, light settings) on 16 vCPUs, summing to 16 min.", "r²SCAN+U search for the lowest filling of the orbitals, 3 runs (18 atoms, 12 k-points, spin-polarised, light settings): 35 s to 7.1 min each on 4 vCPUs (Intel Xeon), summing to 8.7 min.", "r²SCAN+U relaxation, 4 runs (spin-polarised): from 3.7 min (36 atoms, 54 k-points, 5 steps) to 8.5 min (18 atoms, 256 k-points, 10 steps) on 16 vCPUs (Intel Xeon), summing to 20 min.", "r²SCAN+U single point with band energies, 3 runs (18 atoms, spin-polarised): from 32 s (60 k-points, bands at 19 k-points) to 56 s (180 k-points, bands at 147 k-points) on 16 vCPUs, summing to 2.3 min.", "r²SCAN+U+SOC single point with band energies, 2 runs (18 atoms, 60 k-points): 2.8 min (bands at 19 k-points) and 17 min (with a search for the band edges over many further k-points) on 16 vCPUs (Intel Xeon).", "Together these used 17 vCPU-hours."]}}